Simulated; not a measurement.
{"formula": "KTbO2", "space_group": "R-3m", "property": "band gap", "method": {"name": "HSE06, without phonons or spin–orbit coupling", "program": "our DFT code", "known_error": "In our tests on crystals other than halides to which it gave 4 to 6 eV, HSE06 missed 14 measured band gaps by 0.4 eV on average, nearly always too narrow, and 28 edges of absorption by as much, either way."}, "notes": ["Real 4f levels can lie within the gap, and absorb light below it.", "Coordinates of k are in the reciprocal axes of the conventional cell.", "The remaining notes are on the crystal's structure and ground state.", "Tb is calculated as trivalent, with its 4f electrons held in the core, so their moment and levels are left out. Its PAW file is pslibrary's, regenerated with an added f projector that was set by agreement with VASP."], "values": {"band_gap_eV": 5.47, "gap_type": "indirect", "valence_top_at": "Γ", "conduction_bottom_at": "zone-boundary point k = (0, 0.5, 1)", "least_direct_gap_eV": 5.64, "least_direct_gap_at": "Γ"}, "structure": {"cell": {"a": 3.477, "c": 18.604}, "sites": [["K", "3a", 0, 0, 0], ["Tb", "3b", 0, 0, 0.5], ["O", "6c", 0, 0, 0.2291]], "relaxed_in": "r²SCAN", "starting_structure": "a calculated one, made by putting other elements into a structure from the Materials Project or the Crystallography Open Database and relaxing it with the learned potential PET-OMat"}, "ground_state": {"method": "r²SCAN", "program": "our DFT code", "energy_above_hull_meV_per_atom": 0, "band_gap_eV": 4.43, "magnetic_order_without_4f_moments": "none"}, "notes_on_the_results": {"notes": ["The remaining notes are on the crystal's structure and ground state.", "Tb's filled 4f level can really lie above the anions' bands, and narrow the gap greatly. Tb₂O₃'s measured optical gap is 3.8 eV (quoted by Gillen et al., arXiv:1208.0503), while in our test HSE06 gave 5.1 with Tb's 4f shell frozen."]}, "run_times": {"this_property": ["Our DFT code, HSE06 single point with band energies (4 atoms, 81 k-points, bands at 4 k-points): 13 s on 16 vCPUs (AMD EPYC)."]}}